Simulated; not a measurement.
{"formula": "Ni8AlSi2", "space_group": "Immm", "property": "electric field gradients and quadrupole couplings", "method": {"name": "r²SCAN", "program": "our DFT code", "known_error": "In our tests on 74 crystals, 83 quadrupole couplings of various elements lay typically 10% from the measured ones, and within 25% four times in five, though small ones can be far off."}, "notes": ["The gradients are for atoms at rest. Vzz is the tensor's principal value of largest size. A coupling is the size of eQVzz/h, for the isotope's tabulated quadrupole moment Q (Stone, IAEA, INDC(NDS)-0833, 2021). A site's number counts its element's sites in the structure's order."], "caution": "Some of these results are doubtful; see the notes after them.", "values": {"sites": {"Ni1": {"Vzz_1e21_V_per_m2": -2.06, "asymmetry": 0.11, "isotope": "61Ni", "quadrupole_coupling_size_MHz": 8.07, "highest_NQR_line_MHz": 4.04}, "Ni2": {"Vzz_1e21_V_per_m2": -2.35, "asymmetry": 0.14, "isotope": "61Ni", "quadrupole_coupling_size_MHz": 9.2, "highest_NQR_line_MHz": 4.62}, "Ni3": {"Vzz_1e21_V_per_m2": 2.46, "asymmetry": 0.01, "isotope": "61Ni", "quadrupole_coupling_size_MHz": 9.64, "highest_NQR_line_MHz": 4.82}, "Al": {"Vzz_1e21_V_per_m2": -0.16, "asymmetry": 0.49, "Vzz_axis": "along c", "isotope": "27Al", "quadrupole_coupling_size_MHz": 0.576, "highest_NQR_line_MHz": 0.166}, "Si": {"Vzz_1e21_V_per_m2": -1.23, "asymmetry": 0.74}}}, "structure": {"cell": {"a": 3.645, "b": 6.216, "c": 10.685}, "sites": [["Ni", "4g", 0, 0.3007, 0], ["Ni", "4i", 0, 0, 0.1499], ["Ni", "8l", 0, 0.2211, 0.337], ["Al", "2b", 0, 0.5, 0.5], ["Si", "4j", 0.5, 0, 0.3117]], "relaxed_in": "r²SCAN", "starting_structure": "a calculated one from the Alexandria database"}, "ground_state": {"method": "r²SCAN", "program": "our DFT code", "energy_above_hull_meV_per_atom": 35, "magnetic_order": "none"}, "notes_on_the_results": {"notes": ["By Löwdin's projections, Al's p orbital along the axis of Vzz holds 0.85 electrons, and the two across it 0.89 each on average. These counts move charge from anions to cations, so they compare only between sites with like neighbours, and to about 0.03 electron. In our tests an imbalance of under 0.2 electron followed the gradient poorly.", "The gradient at Ni1, Ni2 and Ni3 is less sure than the known error says. In our repeats of gradients over 0.3 × 10²¹ V/m² that passed our other checks, our DFT code's and VASP's sizes differed by over a quarter at 17 of 48 sites of Ni and 12 of 44 of Ir, against 4% of all others.", "At Ni1, Ni2, Ni3 and Si, a coarser mesh of k-points may change the gradient by up to a quarter, or by 0.04 × 10²¹ V/m² where it is small."]}, "run_times": {"this_property": ["Our DFT code, r²SCAN single point with electric field gradients (11 atoms, 1,600 k-points): 20 s on 16 vCPUs (AMD EPYC).", "Our DFT code, r²SCAN single point with electric field gradients (11 atoms, 768 k-points): 37 s on 4 vCPUs (AMD EPYC).", "Our DFT code, r²SCAN single point (11 atoms, 768 k-points): 42 s on 4 vCPUs (AMD EPYC).", "Together these used 11 vCPU-minutes."]}}